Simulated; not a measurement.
{"formula": "TlSnIF2", "space_group": "P2_1/m", "property": "relaxed structure and formation energy", "method": {"name": "r²SCAN+rVV10", "program": "our DFT code"}, "notes": ["The values with spin–orbit coupling rest on a further run, with no atom moved. All the others leave it out. In our tests on six compounds, our DFT code and VASP differed by 0.01 eV per atom on average in the coupling's effect on the formation energy.", "The hull is built from a list of measured and predicted phases of these elements, in the same method. Most of those were relaxed by a learned potential and then loosely by DFT, which in a few left the potential's cell as it was.", "Without spin–orbit coupling, which lowers free atoms of Tl, Pb, Bi and Po, the cohesive energy is too high.", "A label such as F1 counts that element's sites, in the structure's order.", "Our list of phases has no other structure of this formula, so none was compared.", "Without spin–orbit coupling, the gap in r²SCAN+rVV10 of a halide of Tl or Pb is typically about 10% too narrow.", "With spin–orbit coupling a gap in r²SCAN+rVV10 is usually too narrow, so it needn't be nearer the real one than the gap without."], "caution": "Some of these results are doubtful; see the notes after them.", "structure": {"cell": {"a": 6.642, "b": 4.383, "c": 9.256, "beta": 101.99}, "sites": [["Tl", "2e", 0.1656, 0.25, 0.4202], ["Sn", "2e", 0.1916, 0.25, 0.9281], ["I", "2e", 0.5924, 0.25, 0.2989], ["F", "2e", 0.9415, 0.25, 0.0551], ["F", "2e", 0.9555, 0.25, 0.7485]], "relaxed_in": "r²SCAN+rVV10", "before_relaxation": {"source": "a calculated one from the Alexandria database", "space_group": "P2_1/m", "cell": {"a": 7.579, "b": 4.513, "c": 8.774, "beta": 101.3}, "sites": [["Tl", "2e", 0.2068, 0.25, 0.4401], ["Sn", "2e", 0.1727, 0.25, 0.9206], ["I", "2e", 0.5842, 0.25, 0.2776], ["F", "2e", 0.9383, 0.25, 0.0512], ["F", "2e", 0.9867, 0.25, 0.7108]]}}, "values": {"formation_energy_eV_per_atom": -1.719, "energy_above_hull_meV_per_atom": 38, "cohesive_energy_eV_per_atom": 3.53, "band_gap_eV": 2.6, "gap_is_direct": false, "least_direct_gap_eV": 2.79, "density_g_per_cm3": 6.15, "volume_Å3_per_atom": 26.36, "magnetic_order": "none", "formation_energy_with_spin_orbit_eV_per_atom": -1.677, "band_gap_with_spin_orbit_eV": 2.34, "least_direct_gap_with_spin_orbit_eV": 2.57, "dimensions_of_bonding": 3, "is_polar": false, "nearest_neighbours_Å": {"Sn–F": 2.03, "Tl–F": 2.71, "Tl–I": 3.26}, "neighbours": {"Tl": "2 F at 2.71 Å (108° apart), 4 I (1 at 3.26, 2 at 3.52 and 1 at 3.74 Å) and 2 Tl at 3.63 Å [2 more F at 3.40 to 3.60 Å]", "Sn": "4 F (1 at 2.03, 1 at 2.23 and 2 at 2.38 Å) and 2 I at 3.54 Å [1 more I at 3.88 Å]", "I": "4 Tl (1 at 3.26, 2 at 3.52 and 1 at 3.74 Å) and 2 Sn at 3.54 Å", "F1": "3 Sn (1 at 2.23 and 2 at 2.38 Å)", "F2": "1 Sn at 2.03 Å and 2 Tl at 2.71 Å"}, "shortest_distances_of_other_pairs_Å": {"Sn–Sn": 3.8}, "lowest_mixture_of_other_formulas": [{"formula": "SnF2", "space_group": "Pbcn", "share_of_atoms": 0.6, "formation_energy_eV_per_atom": -2.446, "structure_is_from": "our own calculations"}, {"formula": "TlI", "space_group": "Cmcm", "share_of_atoms": 0.4, "formation_energy_eV_per_atom": -0.724, "structure_is_from": "the Materials Project"}], "energy_above_that_mixture_meV_per_atom": 38}, "notes_on_the_results": {"notes": ["DFT reaches this structure both by itself and after a learned potential has taken the relaxation's first steps. No distortion of lower symmetry was looked for, except any that an order of spins or orbitals brings, so the crystal may be unstable against one.", "The crystal's relaxation moved far from the starting structure.", "Through its 4 I and 2 F, Tl shares edges with 6 Tl and 3 Sn, and corners with 2 Tl (Tl–I–Tl 143°) and 4 Sn. Through its 2 I and 4 F, Sn shares edges with 3 Tl and 4 Sn, and corners with 4 Tl.", "The formation energy is relative to hcp Tl, grey Sn, solid I₂ and F₂ molecules.", "The SnF₂ in the mixture lies 5 meV per atom below a measured form, which is in space group C2/c (COD 1523455).", "No moments survive from a start with parallel spins.", "The band gap is indirect, from the zone-boundary point k = (0.5, 0, −0.5) to a point near k = (0.5, 0.45, 0). The least direct gap lies at a point near k = (0.49, 0.42, 0.01). Here k is in the reciprocal axes of the conventional cell."], "on_the_method": {"known_error": "On compounds with a large volume per atom in our tests, it missed measured formation enthalpies by 0.06 eV per atom and volumes by 1.7% on average. Its competing phases and elements may have used any of our builds. Put on one zero, their energies agreed within 0.13 meV per atom in nine of ten, but about one magnetic run in fifty ended in another state."}}, "run_times": {"relaxation_and_ground_state": ["The learned potential PET-MAD, first guess at the structure, which DFT may not use (10 atoms): 12 s on 4 vCPUs (AMD EPYC).", "Our DFT code, r²SCAN+rVV10 single point, 3 runs (10 atoms): from 12 s (24 k-points) to 22 s (32 k-points, spin-polarised) on 4 vCPUs (Intel Xeon), summing to 53 s.", "Our DFT code, r²SCAN+rVV10 relaxation, 2 runs (10 atoms): 9 s (144 k-points, 2 steps) and 12 s (36 k-points, 10 steps) on 16 vCPUs (Intel Xeon).", "Our DFT code, r²SCAN+rVV10 relaxation, 2 runs (10 atoms, 24 k-points): 30 s (5 steps) and 39 s (8 steps) on 4 vCPUs (Intel Xeon).", "Our DFT code, r²SCAN+rVV10 single point with band energies, 2 runs (10 atoms, 36 k-points): 7 s (bands at 57 k-points) and 8 s (bands at 103 k-points) on 16 vCPUs (Intel Xeon).", "Our DFT code, r²SCAN+rVV10 single point with band energies (10 atoms, 36 k-points, bands at 38 k-points): 28 s on 4 vCPUs (Intel Xeon).", "Our DFT code, r²SCAN+rVV10+SOC single point with band energies, 2 runs (10 atoms, 24 k-points): 7 s (bands at 16 k-points) and 9 s (with a search for the band edges over many further k-points) on 16 vCPUs (Intel Xeon).", "Together these used 25 vCPU-minutes."]}}